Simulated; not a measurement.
{"property": "capture of carriers at a defect's level", "host": "β-Ga₂O₃", "formula": "Ga2O3", "space_group": "C2/m", "defect": "Ca on a site of Ga next to Zn on a site of Ga", "symbol": "Ca_Ga–Zn_Ga", "level": "(+1/0)", "lies_on": "site 1 of Ga's 2 kinds (4 O at a mean 1.84 Å in the crystal) and site 2 of Ga's 2 kinds (6 O at a mean 2.00 Å in the crystal)", "series": ["Capture at the levels of Ca_Ga–Zn_Ga in β-Ga₂O₃", "Capture at the (+1/0) level of Ca_Ga in β-Ga₂O₃, alone and with a neighbouring defect", "Capture at the (+1/0) level of Zn_Ga in β-Ga₂O₃, alone and with a neighbouring defect"], "method": "Every value is calculated by DFT, and not measured, in our plane-wave PAW DFT code. Each is under its method's name: the screened hybrid HSE06; DD-r²SCAN, which is r²SCAN with a share of 1/ε∞ = 0.265 of unscreened exact exchange; the middle-range hybrid HISS; or plain r²SCAN, whose gap is too narrow. The cell has 170 sites, on r²SCAN's lattice, with one mean-value k-point and smooth cutoffs centred on 510 eV (HSE06 and HISS) and 540 eV (DD-r²SCAN and r²SCAN). Each charge's start came from a search of many sites, shapes and spins in r²SCAN and HSE06, on an earlier build. HSE06 relaxed those starts. To find two states that a downhill path joins, one charge's structure is then given the other charge and relaxed. Each method relaxed both states at those spins, and followed each along the line through the minima, with closed shells kept unpolarised. Lower electronic states were searched for at both minima's structures, and not at the other points. The points take a looser SCF tolerance than the default, which moved a test's energy by under 0.2 meV. Where the carrier leaves its orbital on the defect, the difference of the two curves is extended as a straight line. Levels have Kumagai and Oba's correction (Phys. Rev. B 89, 195205), and count from that method's own band edges. The ions beyond the cell are added, as a second vibration that a point charge displaces, to the relaxation energies, Huang–Rhys factors, light, barriers and cross-sections. Cross-sections follow Alkauskas, Yan and Van de Walle (Phys. Rev. B 90, 075202), on each method's anharmonic curves. All take HSE06's electron–phonon coupling with the bands within 26 meV of the edge, uncorrected for the cell's charge, and a point charge's Sommerfeld factor at HSE06's harmonic mean mass. That analysis is by our own code. There is no spin–orbit coupling, dispersion term, vibrational entropy or narrowing of the gap by vibrations.", "lab_check": {"result": "This kind missed most of the marks that were set before it was compared with measurements. Only its levels passed. The figures are HSE06's, mostly for Si, Ge and GaN, and no gate oxide or silicon nitride was checked.", "levels": "Passed in HSE06 and DD-r²SCAN, and missed in the other two. 55 of 57 were found, and missed by 0.13 eV on average (10% of the gap), and by up to 0.67. DD-r²SCAN's missed by 0.13, HISS's by 0.18 and r²SCAN's by 0.28. Differences within a host missed by 0.14 eV, which is 90% of their mean size, though those over 0.2 eV had the right sign in 93% of pairs. The only three in oxides (Ga₂O₃ and ZnO) were all about 0.4 eV too shallow (34 to 71% of their depth). HSE06's gaps of GaN and AlN are 8% too narrow, and the other hybrids' 5 to 16% too wide. Oxides' gaps may be further off.", "relaxation_energies": "Missed. 20 were too large by 0.17 eV on average (53% of the measured mean), as an offset and not a factor, and the other hybrids' were larger still. In GaN about 0.07 eV of that comes from how the measured ones are defined. Changes within a host were good to 28%, and those over 0.1 eV had the right sign in 96% of pairs. Ten phonon energies were 37% too low, largely as they leave out the ions beyond the cell.", "light": "Missed. All 16 energies were too low, by 0.45 eV on average (17%; DD-r²SCAN's missed by 12% and HISS's by 11%) and by up to 1.3 in ZnO, though changes over 0.2 eV within a host all had the right sign. Ten widths in GaN were within 11% on average, but their order was unreliable.", "cross_sections": "Missed badly. 30 of 44 got a value. The 16 that release under three times their relaxation energy were off by a median factor of 10, and by up to 10⁵. The other 14 were off by a median factor of about 6,000, and by up to 10¹⁰ or more, nearly all too low, as were all 7 at attractive centres.", "barriers": "Missed. The cross-sections' own had a value for only 11, which missed by 0.02 eV on average, or as much as their size. Of the 16 classical barriers on the curves, 8 were under 0.1 eV, and the rest were 0.12 to 2.3 eV. So a high barrier or a small cross-section here doesn't show that the real capture is slow."}, "known_error": "A random sample, of 69 levels of 25 defects, was repeated in HSE06 in a cell about twice as large, at one k-point. In gaps over 2 eV the levels moved by 0.3% of the gap on average, the relaxation energies by 1.5% of their mean and the barriers by 5% of theirs. In narrower gaps those were 1.3%, 7% and 27%, the last mostly in a few cases. Cross-sections typically moved under twofold, but at worst by over 10⁵ (in Ge). By the later, fuller set of those repeats, about one in nine distances between the minima, and one in seven Huang–Rhys factors, moved by 10% or more. Searching 26 crossings in all coordinates changed their barriers by about 20% of their mean, and lowered 5 by over 0.1 eV. In a small cell, VASP's HSE06 repeated 172 sums of the two relaxation energies to 0.3% of their mean in the wider gaps, and to 0.5% in the narrower. In one more it ended in another electronic state, and was 55% higher. A barrier that rests on an extended curve is rough. Searching 61 defects again, with three times the random moves, found a lower state at 7 of their 183 stable charges (4%).", "definitions": "Q is the mass-weighted distance along the straight line from the higher charge's minimum (x = 0) to the lower's (x = 1). A charge's relaxation energy is its energy at the other's structure above its own minimum. Its phonon energy is from the cell's curvature along Q about that minimum, and its Huang–Rhys factor counts the phonons in its relaxation. A barrier on the curves is the least classical energy at which the two states meet, with the carrier at its band's edge. Tunnelling or a crossing off the line can make a real activation energy far lower, and a repulsive centre's field adds to it. Marcus's is (released − λ)²/4λ, for the mean relaxation energy λ, where the two are within twofold. A capture is inverted if it releases more than the final charge's relaxation energy. Light's energies are vertical ones, between the level and that band's edge. They're given where they lie in the gap and both charges keep the carrier on the defect, and don't show that it glows. A width is at half height, for a Gaussian. It takes one vibration along the line for all those in the cell, and so is narrower than they would give wherever soft and stiff ones both take part. A cross-section is for direct capture by many phonons alone, into one final structure, and is the coefficient over √(3kT/m), with the density-of-states mass. It leaves out capture through excited or hydrogen-like states, other vibrations, Auger capture and light, so a real one can be far larger. The carrier is taken to be in its band, though many oxides trap holes by themselves. A host's atom between the sites, with an empty site beside it, has sometimes just swung aside by about 1 Å, with its bonds whole. A small v is a vacancy.", "notes_with_values_in_HSE06_unless_they_name_another_method": ["In this host HSE06 traps a hole with no defect, about 0.24 eV from its band's edge. So a defect binds one only by as much as its level is deeper than that.", "Some of these results are doubtful; see the notes after them."], "band_gap_eV": {"HSE06": 4.21, "DD-r²SCAN": 5.54, "HISS": 5.39, "r²SCAN": 3.02}, "level_above_valence_band_eV": {"HSE06": 0.5, "DD-r²SCAN": 1.19, "HISS": 0.98, "r²SCAN": -0.04}, "distance_between_the_minima_u½Å": {"HSE06": 2.66, "DD-r²SCAN": 2.91, "HISS": 2.97, "r²SCAN": 1.16}, "longest_move_of_an_atom_Å": {"HSE06": 0.32, "DD-r²SCAN": 0.22, "HISS": 0.2, "r²SCAN": 0.09}, "part_of_each_relaxation_energy_from_ions_beyond_the_cell_eV": 0.3, "states": [{"charge": 1, "net_spin_μB": 3, "structure_in_HSE06": "One Ca lies on a 6-fold site of Ga, with 6 O at 2.19 to 2.31 Å. One Zn lies on a 4-fold site of Ga, with 4 O at 1.86 to 1.96 Å. Those two atoms are 3.47 Å apart.", "relaxation_is_a_rough_one_from_an_extended_curve_in": "HSE06 and r²SCAN", "relaxation_energy_eV": {"HSE06": 0.88, "DD-r²SCAN": 1.08, "HISS": 1.19, "r²SCAN": 0.39}, "phonon_energy_meV": {"HSE06": 30, "DD-r²SCAN": 30, "HISS": 30, "r²SCAN": 25}, "Huang_Rhys_factor": {"HSE06": 23.0, "DD-r²SCAN": 30.0, "HISS": 33.0, "r²SCAN": 7.4}}, {"charge": 0, "net_spin_μB": 2, "structure_in_HSE06": "One Ca lies on a 6-fold site of Ga, with 6 O at 2.15 to 2.33 Å. One Zn lies on a 4-fold site of Ga, with 4 O at 1.87 to 1.97 Å. Those two atoms are 3.42 Å apart.", "relaxation_energy_eV": {"HSE06": 1.26, "DD-r²SCAN": 1.39, "HISS": 1.46, "r²SCAN": 0.45}, "phonon_energy_meV": {"HSE06": 32, "DD-r²SCAN": 34, "HISS": 35, "r²SCAN": 34}, "Huang_Rhys_factor": {"HSE06": 34.0, "DD-r²SCAN": 35.0, "HISS": 37.0, "r²SCAN": 8.1}}], "electron_capture": {"reaction": "Ca_Ga–Zn_Ga(+1) + e⁻ → Ca_Ga–Zn_Ga(0)", "centre": "attractive", "energy_released_eV": {"HSE06": 3.71, "DD-r²SCAN": 4.35, "HISS": 4.41, "r²SCAN": 3.06}, "barrier_rests_on_an_extended_curve_in": "HSE06, DD-r²SCAN, HISS and r²SCAN", "barrier_on_the_curves_eV": {"r²SCAN": "over 2.5"}, "Marcus's_barrier_eV": {"HSE06": 1.62, "DD-r²SCAN": 1.96, "HISS": 1.8, "r²SCAN": "over 2.5"}, "emitted_light_eV": {"HSE06": 2.44, "DD-r²SCAN": 2.96, "HISS": 2.95, "r²SCAN": 2.62}, "its_width_at_0_K_eV": {"HSE06": 0.58, "DD-r²SCAN": 0.58, "HISS": 0.59, "r²SCAN": 0.4}, "absorbed_light_that_frees_the_carrier_eV": {"DD-r²SCAN": 5.43}, "doubts_on_the_cross_section": "An attractive centre often captures much faster through its hydrogen-like states.", "direct_multiphonon_cross_section_at_300_K_cm²": {"HSE06": "under 1e-24", "r²SCAN": "under 1e-24"}, "in_HSE06": {"coupling_eV_per_u½Å": 0.012, "coupling_taken_at": "Ca_Ga–Zn_Ga(+1)", "Sommerfeld_factor_at_300_K": 7.7}}, "hole_capture": {"reaction": "Ca_Ga–Zn_Ga(0) + h⁺ → Ca_Ga–Zn_Ga(+1)", "centre": "neutral", "energy_released_eV": {"HSE06": 0.5, "DD-r²SCAN": 1.19, "HISS": 0.98, "r²SCAN": -0.04}, "barrier_rests_on_an_extended_curve_in": "HSE06, DD-r²SCAN, HISS and r²SCAN", "barrier_on_the_curves_eV": {"HSE06": 0.05, "DD-r²SCAN": 0.0, "HISS": 0.02}, "Marcus's_barrier_eV": {"HSE06": 0.08, "DD-r²SCAN": 0.0, "HISS": 0.02, "r²SCAN": 0.13}, "emitted_light_eV": {"DD-r²SCAN": 0.11}, "absorbed_light_that_frees_the_carrier_eV": {"HSE06": 1.76, "DD-r²SCAN": 2.58, "HISS": 2.44, "r²SCAN": 0.4}, "direct_multiphonon_cross_section_at_300_K_cm²": {"HSE06": 2.2e-15, "r²SCAN": 2.5e-17}, "in_HSE06": {"coupling_eV_per_u½Å": 0.02, "coupling_taken_at": "Ca_Ga–Zn_Ga(+1)", "Sommerfeld_factor_at_300_K": 1.0, "coefficient_at_300_K_cm³_per_s": 1.3e-08, "cross_section_cm²": {"150 K": 2.3e-15, "450 K": 2.2e-15}, "its_activation_energy_near_300_K_eV": 0.0}}, "agreement_between_methods": {"the_level_lies": {"in the gap's lower half": "HSE06, DD-r²SCAN and HISS", "outside the gap": "r²SCAN"}, "the_lower_barrier_on_the_curves_is": {"the hole's": "HSE06, DD-r²SCAN, HISS and r²SCAN"}, "the_electron's_capture_is": {"inverted": "HSE06, DD-r²SCAN, HISS and r²SCAN"}, "the_hole's_capture_is": {"not inverted": "HSE06, HISS and r²SCAN", "inverted": "DD-r²SCAN"}, "range_of_λ_among_the_hybrids_as_percent_of_its_mean": 21}, "atoms_in_HSE06": {"orbital_that_takes_the_carrier": "By Löwdin's projections at x = 0.5 and one k-point, which can make like atoms differ, it has 44% on O3 (mostly p) and 34% on O6 (mostly p), and 2% on the half of the atoms that is furthest from the defect.", "bonds_and_near_distances_that_change_most_Å_from_+1_to_0": ["O3–O6 2.42 → 2.92", "O2–O6 3.12 → 3.26", "Ga2–O3 2.015 → 1.902", "Ga1–O3 1.922 → 1.829", "O3–Zn1 1.939 → 1.871", "Ga4–O6 1.850 → 1.784", "Ga3–O6 1.856 → 1.792", "Ga2–O13 1.951 → 2.009"], "columns": "atom | place at x = 0, in Å from the defect's middle | move to x = 1, in Å | moments at x = 0 and 1, in μB | Bader charges likewise", "nearest_atoms": ["Ca1 | 0.05 -0.76 1.56 | -0.02 0.00 -0.09 | 0.01 0.01 | 1.59 1.59", "O1 | 1.38 0.78 -2.76 | 0.01 0.01 -0.01 | 0.01 0.00 | -1.32 -1.33", "O2 | 0.39 1.13 0.27 | -0.01 0.03 -0.04 | 0.82 0.83 | -0.79 -0.80", "O3 | -1.16 -0.82 -1.40 | 0.05 -0.01 -0.18 | 0.52 0.01 | -1.00 -1.32", "O4 | -1.08 2.39 -1.89 | 0.01 0.01 0.00 | 0.63 0.65 | -0.91 -0.90", "O6 | -2.04 -0.73 0.85 | -0.07 0.01 0.31 | 0.39 0.00 | -1.11 -1.36", "O8 | -0.08 -2.43 3.06 | -0.01 0.02 -0.02 | 0.00 0.00 | -1.36 -1.36", "O9 | -0.08 1.00 3.04 | -0.01 -0.02 -0.01 | 0.00 0.00 | -1.36 -1.36", "O10 | -0.49 -0.71 -4.23 | 0.03 0.00 -0.13 | 0.03 0.00 | -1.33 -1.34", "Ga1 | -0.03 -2.38 -1.35 | -0.05 0.04 -0.05 | 0.01 0.00 | 1.96 1.97", "O11 | -2.35 -0.72 3.81 | -0.05 0.00 0.14 | 0.02 0.00 | -1.34 -1.34", "Ga2 | -3.08 -0.76 -2.00 | 0.11 -0.01 0.03 | 0.00 0.00 | 2.05 2.04", "Ga3 | -2.98 -2.33 0.86 | 0.03 0.05 0.05 | 0.01 0.00 | 1.98 1.98", "Ga4 | -2.98 0.85 0.86 | 0.03 -0.04 0.05 | 0.01 0.00 | 1.98 1.98", "O12 | 2.85 -3.77 -0.84 | 0.02 -0.01 0.00 | 0.00 0.00 | -1.33 -1.33", "O13 | -4.90 -0.74 -2.69 | 0.05 0.00 0.02 | 0.00 0.00 | -1.35 -1.34"]}, "curves_in_HSE06": {"columns": "x | Q in u½Å | the cell's energy in eV above its own minimum, of Ca_Ga–Zn_Ga(+1) | of Ca_Ga–Zn_Ga(0). Brackets mark a point that the curve leaves out, as one charge's electrons are changing their state there or before it, and a dash one that wasn't obtained.", "points": ["-1.46 | -3.89 | 2.655 | –", "-1.15 | -3.06 | 1.452 | –", "-0.81 | -2.16 | 0.642 | –", "-0.45 | -1.20 | 0.177 | (1.304)", "0.00 | 0.00 | 0.000 | 0.965", "0.25 | 0.66 | 0.044 | 0.527", "0.50 | 1.33 | 0.164 | 0.227", "0.75 | 1.99 | 0.338 | 0.055", "1.00 | 2.66 | (0.511) | 0.000", "1.40 | 3.71 | (0.690) | 0.130", "1.85 | 4.92 | – | 0.588", "2.33 | 6.19 | – | 1.394", "2.83 | 7.52 | – | 2.601"]}, "host_crystal": {"primitive_cell_Å": ["0.0000 3.0398 0.0000", "-1.3888 0.0000 5.6410", "6.1283 -1.5199 0.0022"], "supercell_matrix": [[-2, -2, -1], [-4, 1, 0], [1, -1, -2]], "nearest_image_Å": 12.6, "means_over_directions_in_r²SCAN": {"optical_permittivity": 3.78, "static_permittivity": 11.0, "mean_longitudinal_optical_phonon_meV": 80}, "masses_of_one_band_and_valley_in_HSE06": {"electron": {"density_of_states": 0.27, "harmonic_mean": 0.27}, "hole": {"density_of_states": 3.7, "harmonic_mean": 3.6}}}, "notes_on_the_results": {"notes_with_values_in_HSE06_unless_they_name_another_method": ["The search for starts, in HSE06 or r²SCAN, met a state well under its own lowest Ca_Ga–Zn_Ga(+1), at this charge or another, in which the host had rearranged further or another defect had formed. That state wasn't taken as a start.", "The search for starts, in HSE06 or r²SCAN, met a state a little under its own lowest Ca_Ga–Zn_Ga(0), at this charge or another, in which the host had rearranged further or another defect had formed. That state wasn't taken as a start.", "In DD-r²SCAN and HISS an atom ended over 0.25 Å from its start, so the values are for another structure than HSE06's.", "In DD-r²SCAN and HISS the carrier changes its orbital on the defect between the minima. The curves keep to one orbital, so barriers beyond that change are less sure.", "In r²SCAN the level lies outside the gap, so one of the two charges would give up its carrier to a band."]}, "run_times": ["HSE06 relaxation and search for lower electronic states in our DFT code, 3 runs (170 atoms): 31 to 51 s each on one H100.", "HSE06 in our DFT code: both charges' relaxations, the points of both curves, and the searches for lower electronic states (170 atoms): 334 s on one H100.", "HSE06 relaxation of the perfect supercell, and band edges in the primitive cell, in our DFT code (170 atoms): 19 s on one H200.", "HSE06 electron–phonon couplings with the band edges in our DFT code (170 atoms): 207 s on one H100.", "DD-r²SCAN in our DFT code: both charges' relaxations, the points of both curves, and the searches for lower electronic states (170 atoms): 423 s on one H100.", "DD-r²SCAN relaxation of the perfect supercell, and band edges in the primitive cell, in our DFT code (170 atoms): 17 s on one H200.", "HISS in our DFT code: both charges' relaxations, the points of both curves, and the searches for lower electronic states (170 atoms): 443 s on one H100.", "HISS relaxation of the perfect supercell, and band edges in the primitive cell, in our DFT code (170 atoms): 51 s on one H200.", "r²SCAN in our DFT code: both charges' relaxations, the points of both curves, and the searches for lower electronic states (170 atoms): 1,924 s on 32 vCPUs (AMD EPYC 9755).", "r²SCAN relaxation of the perfect supercell, and band edges in the primitive cell, in our DFT code (170 atoms): 20 s on 32 vCPUs (AMD EPYC)."]}